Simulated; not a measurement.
{"formula": "NaGe3AsP2", "space_group": "Pmc2_1", "property": "relaxed structure and formation energy", "method": {"name": "r²SCAN", "program": "dft", "known_error": "On compounds other than oxides and halides in our tests, it missed measured formation enthalpies by 0.06 eV per atom and volumes by 1.6% on average. Its competing phases and elements may have used any of our builds. Put on one zero, their energies agreed within 0.13 meV per atom in nine of ten, but about one magnetic run in fifty ended in another state."}, "notes": ["A learned potential took the relaxation's first steps, and DFT finished it. No distortion of lower symmetry was looked for, except any that an order of spins or orbitals brings, so the crystal may be unstable against one.", "The hull is built from a list of measured and predicted phases of these elements, in the same method. Most of those were relaxed by a learned potential and then loosely by DFT, which in a few left the potential's cell as it was.", "A label such as Ge1 counts that element's sites, in the structure's order.", "Our list of phases has no other structure of this formula, so none was compared.", "The gap in r²SCAN is typically 20 to 30% too narrow, by our tests."], "values": {"formation_energy_eV_per_atom": -0.216, "energy_above_hull_meV_per_atom": 3, "cohesive_energy_eV_per_atom": 3.41, "band_gap_eV": 1.33, "gap_is_direct": false, "least_direct_gap_eV": 1.57, "density_g_per_cm3": 3.84, "volume_Å3_per_atom": 23.33, "magnetic_order": "none", "dimensions_of_bonding": 3, "is_polar": true, "nearest_neighbours_Å": {"Ge–P": 2.32, "Ge–As": 2.43, "Na–P": 2.96}, "neighbours": {"Na": "3 P (2 at 2.96 and 1 at 3.15 Å), 1 Ge at 3.09 Å and 2 As at 3.17 Å", "Ge1": "2 P at 2.42 Å, 1 Ge at 2.56 Å and 1 Na at 3.09 Å", "Ge2": "1 P at 2.36 Å, 2 As at 2.46 Å and 1 Ge at 2.56 Å [GePAs₂, with angles of 97 and 98°]", "Ge3": "3 P (1 at 2.32 and 2 at 2.35 Å) and 1 As at 2.43 Å [GeP₃As tetrahedron, angles 103 to 113°]", "As": "3 Ge (1 at 2.43 and 2 at 2.46 Å) and 2 Na at 3.17 Å", "P1": "3 Ge (2 at 2.35 and 1 at 2.36 Å) and 1 Na at 3.15 Å", "P2": "3 Ge (1 at 2.32 and 2 at 2.42 Å) and 2 Na at 2.96 Å"}, "shortest_distances_of_other_pairs_Å": {"Na–Na": 3.68}, "lowest_mixture_of_other_formulas": [{"formula": "NaGe3P3", "space_group": "Pmc2_1", "share_of_atoms": 0.667, "formation_energy_eV_per_atom": -0.222, "structure_is_from": "the Materials Project"}, {"formula": "NaGe3As3", "space_group": "Pmc2_1", "share_of_atoms": 0.333, "formation_energy_eV_per_atom": -0.213, "structure_is_by_analogy": true}], "energy_above_that_mixture_meV_per_atom": 3}, "structure": {"cell": {"a": 3.684, "b": 8.494, "c": 10.441}, "sites": [["Na", "2a", 0, 0.119, 0], ["Ge", "2a", 0, 0.2146, 0.2853], ["Ge", "2a", 0, 0.4953, 0.8529], ["Ge", "2b", 0.5, 0.3141, 0.5897], ["As", "2b", 0.5, 0.423, 0.9979], ["P", "2a", 0, 0.2674, 0.7235], ["P", "2b", 0.5, 0.1365, 0.4208]], "relaxed_in": "r²SCAN", "before_relaxation": {"source": "a calculated one, made by putting other elements into a structure from the Materials Project or the Crystallography Open Database and relaxing it with the learned potential PET-OMat", "space_group": "Pmc2_1", "cell": {"a": 3.72, "b": 8.572, "c": 10.6}, "sites": [["Na", "2a", 0, 0.1155, 0], ["Ge", "2a", 0, 0.2131, 0.2828], ["Ge", "2a", 0, 0.4971, 0.8485], ["Ge", "2b", 0.5, 0.3183, 0.5861], ["As", "2b", 0.5, 0.4199, 0.9914], ["P", "2a", 0, 0.2693, 0.719], ["P", "2b", 0.5, 0.1384, 0.42]]}}, "notes_on_the_results": {"notes": ["Through its 2 As and 3 P, Na shares a face with 1 Ge, edges with 2 Na and 1 Ge, and corners with 10 Ge. Through its 2 P, Ge1 shares an edge with 1 Na, and corners with 2 Na and 4 Ge (Ge–P–Ge 99 to 105°). Through its 2 As and 1 P, Ge2 shares a face with 1 Na, and corners with 2 Na and 6 Ge (Ge–As/P–Ge 91 to 102°). Through its 1 As and 3 P, Ge3 shares corners with 6 Na and 8 Ge (Ge–As/P–Ge 91 to 105°).", "The formation energy is relative to bcc Na, diamond Ge, black As (not its usual form) and black P (measured enthalpies usually start from red P or else from white P, which lies higher).", "No moments survive from a start with parallel spins.", "The band gap is indirect, from a point near k = (0, 0, 0.47) to the zone-boundary point k = (0.5, 0, 0). The least direct gap lies at a point near k = (0, 0, 0.44). Here k is in the reciprocal axes of the conventional cell."]}, "run_times": {"relaxation_and_ground_state": ["The learned potential PET-MAD, first guess at the structure, which DFT may not use (14 atoms): 11 s on 4 vCPUs (AMD EPYC).", "r²SCAN single point, 2 runs (14 atoms): 20 s (120 k-points) and 25 s (36 k-points, spin-polarised) on 4 vCPUs (Intel Xeon).", "r²SCAN relaxation (14 atoms, 36 k-points, 7 steps): 32 s on 4 vCPUs (Intel Xeon).", "r²SCAN relaxation (14 atoms, 120 k-points, 6 steps): 20 s on 16 vCPUs (Intel Xeon).", "r²SCAN single point with band energies (14 atoms, 36 k-points, bands at 71 k-points): 16 s on 16 vCPUs (Intel Xeon).", "r²SCAN single point with band energies, 2 runs (14 atoms, 36 k-points): 13 s (bands at 7 k-points) and 15 s (bands at 27 k-points) on 4 vCPUs (Intel Xeon).", "Together these used 17 vCPU-minutes."]}}